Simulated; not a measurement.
{"formula": "Y6Co2Au", "space_group": "Immm", "property": "Bader charges", "method": {"name": "r²SCAN, with Bader's analysis of the density", "program": "our DFT code", "known_error": "In our tests on over 100 crystals, our DFT code's and VASP's mean charges of an element differed by 0.01 e in the median, and by about 0.3 e at most, in perchlorates, where our DFT code's match a calculation with all the electrons."}, "notes": ["Sites are numbered by element in the order of the structure's list, and are given only where an element's atoms differ by 0.05 e or more.", "A Bader charge is not an oxidation state: in a salt it's usually smaller, and in an alloy it also counts how the atoms share the space.", "Our own script averages the atoms' charges, and gives any maximum of the density on a bond between two like atoms of a non-metal or metalloid to those atoms.", "Electrons between the atoms, as in an electride, count as an atom's unless the density has a maximum there.", "The values leave out spin–orbit coupling.", "The remaining notes are on the crystal's structure and ground state.", "r²SCAN puts the magnetic metals Cr, Fe and Co too low in energy beside many of their compounds, so one that has been made can seem unstable, most of all where that element is among its competing phases.", "r²SCAN can give a metal moments that are too large, or that the real one lacks, and can choose the wrong order."], "values": {"mean_charges_e": {"Y": 1.09, "Co": -1.95, "Au": -2.68}, "charges_of_unlike_sites_e": {"Y1": 0.79, "Y2": 1.22, "Y3": 1.27, "Co1": -1.88, "Co2": -2.01, "Au1": -2.73, "Au2": -2.62}, "mean_basin_volumes_Å3": {"Y": 21.2, "Co": 26.1, "Au": 42.2}}, "structure": {"cell": {"a": 9.37, "b": 9.673, "c": 9.797}, "sites": [["Y", "8l", 0, 0.2943, 0.2201], ["Y", "8m", 0.2067, 0, 0.1783], ["Y", "8n", 0.2922, 0.316, 0], ["Co", "4g", 0, 0.1156, 0], ["Co", "4i", 0, 0, 0.3892], ["Au", "2b", 0, 0.5, 0.5], ["Au", "2d", 0.5, 0, 0.5]], "relaxed_in": "r²SCAN", "starting_structure": "a calculated one from the Alexandria database"}, "ground_state": {"method": "r²SCAN", "program": "our DFT code", "energy_above_hull_meV_per_atom": 40, "magnetic_order": "ferrimagnetic"}, "run_times": {"this_property": ["Our DFT code, r²SCAN single point with Bader charges (18 atoms, 6×6×6 k-mesh, spin-polarised): 1.9 min on 16 vCPUs (Intel Xeon)."]}}